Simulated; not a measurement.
{"formula": "Rb2KHfOF5", "space_group": "I4mm", "property": "orbital make-up of the electronic states", "method": {"name": "r²SCAN, with Löwdin's projections of the states", "program": "our DFT code", "known_error": "In our tests on 61 crystals, our DFT code and VASP agreed within 0.05 eV on a centre and 1 point on a share nine times in ten, but another choice of orbitals often changes a share by 10 to 60% of itself, and typically moves a centre by 0.1 eV, or by 0.3 for an early metal's d and 0.7 for a metal's p."}, "notes": ["Our DFT code projects the states on free atoms' orbitals, made orthogonal by Löwdin's method, and our own script averages over energy, so counts and shares are approximate.", "A shell's centre is the mean energy of the middle 80% of its filled states, over all its element's atoms, and its marks are the means around their 10% and 90% points. Its count includes its share of the bonds, so a formally empty shell has one too.", "What a shell has below the lowest energy that is counted, as in the 2s bands of N, O and F, is left out, so its count can be short.", "Energies are from the valence-band top, and states are counted down to −12 eV, or −17 for Rb 4p and K 3p. A shell may have gaps between its marks, so its centre is a mean and needn't be a level. Weight in a distant band can pull a mark far out, and the centre too.", "The shares of the highest filled and the lowest empty state are means over any states that are degenerate with them. Those within 0.3 eV can differ, since a flatter band nearby can outweigh that state.", "These states are calculated without spin–orbit coupling, which would split Hf 5d and Rb 4p.", "The remaining notes are on the crystal's structure and ground state.", "The gap of a halide in r²SCAN is typically 25 to 35% too narrow, by our tests."], "caution": "Some of these results are doubtful; see the notes after them.", "structure": {"cell": {"a": 6.41, "c": 9.229}, "sites": [["Rb", "4b", 0, 0.5, 0], ["K", "2a", 0, 0, 0.2353], ["Hf", "2a", 0, 0, 0.7519], ["O", "2a", 0, 0, 0.9542], ["F", "2a", 0, 0, 0.5143], ["F", "8c", 0.2231, 0.2231, 0.7237]], "relaxed_in": "r²SCAN", "starting_structure": "a calculated one from the Alexandria database"}, "values": {"filled_shells": {"Rb 4p": {"electrons_per_atom": 6.0, "centre_eV": -9.21, "lower_mark_eV": -9.3, "upper_mark_eV": -9.1}, "K 3p": {"electrons_per_atom": 6.0, "centre_eV": -10.82, "lower_mark_eV": -10.9, "upper_mark_eV": -10.6}, "Hf 5d": {"electrons_per_atom": 1.7, "centre_eV": -3.05, "lower_mark_eV": -4.6, "upper_mark_eV": -0.1}, "O 2p": {"electrons_per_atom": 5.0, "centre_eV": -0.15, "lower_mark_eV": -0.7, "upper_mark_eV": -0.1}, "F 2p": {"electrons_per_atom": 5.7, "centre_eV": -3.31, "lower_mark_eV": -4.4, "upper_mark_eV": -2.2}}, "shares_within_0.3_eV_of_the_valence_band_top_percent": {"O 2p": 80, "Hf 5d": 8, "F 2p": 8, "the rest": 5}, "shares_within_0.3_eV_of_the_conduction_band_bottom_percent": {"F 2p": 1, "Hf 5d": 1, "the rest": 98}, "shares_of_the_highest_filled_state_percent": {"O 2p": 81, "Hf 5d": 10, "F 2p": 7, "the rest": 2}, "shares_of_the_lowest_empty_state_percent": {"Hf 5d": 1, "the rest": 99}}, "ground_state": {"method": "r²SCAN", "program": "our DFT code", "energy_above_hull_meV_per_atom": 38, "magnetic_order": "none"}, "notes_on_the_results": {"notes": ["The highest energy at which Rb 4p holds most of the states is −9.07 eV, and the next band begins 4.35 eV above that. The highest energy at which K 3p holds most of the states is −10.67 eV, and the next band begins 0.90 eV above that.", "The rest of the states lies in shells that aren't named, such as most elements' outer s, or in no orbital, as between the atoms. At the conduction-band bottom it is so large that the named shells are a poor description. Most metals' empty p shells aren't projected on, so their neighbours' counts and shares take in part of that weight."]}, "run_times": {"this_property": ["Our DFT code, r²SCAN single point with density of states (10 atoms, 6×6×6 k-mesh, 12×12×12 k-mesh for the density of states): 40 s on 16 vCPUs (Intel Xeon)."]}}